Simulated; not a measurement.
{"formula": "C24H16Cd2N14O6", "space_group": "P-1", "property": "band gap", "method": {"name": "HSE06, without phonons or spin–orbit coupling, but for the values that name the coupling", "program": "dft", "known_error": "In our tests on 150 semiconductors to which it gave 1 to 4 eV, HSE06 missed the measured gap by 0.3 eV on average, and was up to about 1 eV too narrow in ionic ones."}, "notes": ["Coordinates of k are in the reciprocal axes of the conventional cell.", "The remaining notes are on the crystal's structure and ground state.", "r²SCAN makes azides too stable beside N₂. So an azide can seem stable though the real one would release energy by giving off N₂."], "structure": {"cell": {"a": 6.23, "b": 10.578, "c": 11.121, "alpha": 107.81, "beta": 95.4, "gamma": 107.08}, "sites": [["Cd", "2i", 0.1877, 0.3174, 0.1973], ["C", "2i", 0.0496, 0.5623, 0.1315], ["C", "2i", 0.0888, 0.3969, 0.9468], ["C", "2i", 0.1243, 0.6232, 0.2738], ["C", "2i", 0.1541, 0.7628, 0.3445], ["C", "2i", 0.1967, 0.2875, 0.9031], ["C", "2i", 0.2255, 0.8116, 0.4771], ["C", "2i", 0.2455, 0.585, 0.4583], ["C", "2i", 0.2698, 0.7212, 0.5355], ["C", "2i", 0.2866, 0.1055, 0.9435], ["C", "2i", 0.2897, 0.2669, 0.793], ["C", "2i", 0.3736, 0.0739, 0.8316], ["C", "2i", 0.3755, 0.1567, 0.7561], ["O", "2i", 0.2015, 0.2735, 0.3938], ["O", "2i", 0.2156, 0.1025, 0.2299], ["O", "2i", 0.2086, 0.0783, 0.4174], ["N", "2i", 0.1298, 0.4603, 0.074], ["N", "2i", 0.1744, 0.537, 0.3306], ["N", "2i", 0.2013, 0.21, 0.9789], ["N", "2i", 0.2179, 0.7606, 0.8555], ["N", "2i", 0.2081, 0.1495, 0.3485], ["N", "2i", 0.3149, 0.6813, 0.8172], ["N", "2i", 0.4111, 0.6015, 0.778], ["H", "2i", 0.1282, 0.8348, 0.2984], ["H", "2i", 0.2452, 0.9195, 0.5325], ["H", "2i", 0.2829, 0.5116, 0.4998], ["H", "2i", 0.2833, 0.0446, 1.0065], ["H", "2i", 0.2933, 0.3348, 0.7369], ["H", "2i", 0.3241, 0.7553, 0.6387], ["H", "2i", 0.4401, 0.9876, 0.8067], ["H", "2i", 0.4418, 0.1368, 0.6684]], "relaxed_in": "r²SCAN+rVV10", "starting_structure": "a measured one from the Crystallography Open Database"}, "values": {"band_gap_eV": 2.95, "gap_type": "indirect, but nearly direct", "valence_top_at": "zone-boundary point k = (0, 0.5, 0)", "conduction_bottom_at": "zone-boundary point k = (0.5, 0, 0)", "least_direct_gap_eV": 2.98, "least_direct_gap_at": "zone-boundary point k = (0, 0.5, 0)", "band_gap_with_spin_orbit_eV": 2.95}, "ground_state": {"method": "r²SCAN+rVV10", "program": "dft", "energy_above_hull_meV_per_atom": 384, "band_gap_eV": 2.12, "magnetic_order": "none"}, "notes_on_the_results": {"notes": ["Spin–orbit coupling doesn't change the gap in r²SCAN on this structure, and so is taken not to change HSE06's.", "The remaining notes are on the crystal's structure and ground state.", "Its volume ends 6% smaller than in the measured structure from which it began. The calculation leaves out thermal and zero-point expansion."]}, "run_times": {"this_property": ["HSE06 single point with band energies (62 atoms, 16 k-points, bands at 4 k-points): 42 s on 32 vCPUs (AMD EPYC).", "r²SCAN single point, 2 runs (62 atoms): 10 s (16 k-points) and 33 s (72 k-points) on 16 vCPUs (AMD EPYC).", "r²SCAN single point with band energies, 2 runs (62 atoms, 16 k-points): 20 s (bands at 38 k-points) and 30 s (bands at 81 k-points) on 16 vCPUs (AMD EPYC).", "r²SCAN+SOC single point with band energies (62 atoms, 16 k-points, with a search for the band edges over many further k-points): 39 s on 16 vCPUs (AMD EPYC).", "Together these used 58 vCPU-minutes.", "Of these, the runs added for a study of the band edges with spin–orbit coupling (methods run: r²SCAN, r²SCAN+SOC) used 35 vCPU-minutes.", "A calculation may also rest on runs that weren't added for it."]}}